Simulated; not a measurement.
{"formula": "NaLa2PaN4", "space_group": "Fmm2", "property": "refractive index and optical absorption", "method": {"name": "r²SCAN by independent particles, moved to HSE06's gap, without excitons, local fields, phonons or spin–orbit coupling", "program": "dft", "known_error": "In our tests on 54 crystals with direct gaps over 1.2 eV, it missed the refractive index measured below the gap by 3% on average, while Abbe numbers were about a quarter too high, and absorption near the edge was often only half the measured."}, "notes": ["The onsets share the error of HSE06's gap. In our three tests on gaps that end in an empty f level, HSE06 without spin–orbit coupling lay 0 to 1.1 eV above the measured optical gap.", "The remaining notes are on the crystal's structure and ground state.", "Few compounds of Pa have been made, so a missing competing phase is likelier than usual.", "The ground state's two gaps alone don't show whether spin–orbit coupling has inverted the bands.", "With spin–orbit coupling a gap in r²SCAN is usually too narrow, unless the bands are inverted, so it needn't be nearer the real one than the gap without."], "caution": "Some of these results are doubtful; see the notes after them.", "structure": {"cell": {"a": 7.166, "b": 10.622, "c": 7.155}, "sites": [["Na", "4a", 0, 0, 0], ["La", "8b", 0.25, 0.25, 0.2468], ["Pa", "4a", 0, 0, 0.485], ["N", "8c", 0, 0.2073, 0.497], ["N", "8d", 0.2347, 0, 0.2697]], "relaxed_in": "r²SCAN", "starting_structure": "a calculated one from the Alexandria database"}, "values": {"refractive_index_at_long_wavelengths": 2.62, "electronic_permittivity": 6.87, "refractive_index_at_589_nm": 2.89, "refractive_index_at_589_nm_by_polarisation": {"along a": 2.85, "along b": 2.96, "along c": 2.86}, "birefringence_at_long_wavelengths": 0.12, "birefringence_at_589_nm": 0.105, "abbe_number": null, "onset_of_direct_absorption_at_1_per_μm_eV": 2.19, "onset_above_band_gap_eV": 1.09, "onset_of_direct_absorption_at_10_per_μm_eV": 3.0, "direct_absorption_at_589_nm_per_μm": 0.8, "efficiency_of_an_ideal_solar_cell_0.5_μm_thick_by_direct_absorption_percent": 12.8}, "ground_state": {"method": "r²SCAN", "program": "dft", "energy_above_hull_meV_per_atom": 48, "magnetic_order": "none"}, "notes_on_the_results": {"notes": ["Every transition is moved up by 0.65 eV, which makes the least direct gap 1.38 eV, as in HSE06. The band gap in HSE06 is 1.10 eV, and without phonons nothing is absorbed between the two.", "The transition across r²SCAN's least direct gap, at Γ, is forbidden or nearly so: its Kane energy 2|p|²/m is under 0.01 eV. No transition at that point up to 3.0 eV higher has a mean Kane energy of 1 eV.", "Direct absorption that is under 1 per μm, but can still matter in a thick piece, begins at the least direct gap of 1.38 eV.", "Some polarisation reaches 1 per μm at 1.74 eV, and at 2.24 eV all of them do, a spread of 0.51 eV. By axis, it is first reached at 1.74 eV along a, 2.24 eV along b and 2.22 eV along c.", "Up to 8 eV, the mean ε₂, smoothed by 0.1 eV, has a peak of 8.0 at 5.5 eV.", "Light of 589 nm lies above the direct gap, so the index there is the real part of a complex one, which we haven't tested and which can change fast with the wavelength. The mean index rises by 0.1689 from 656 to 486 nm, for an Abbe number of 11.2, which doesn't count, since the crystal absorbs at or near those wavelengths.", "Sunlight (AM1.5G) offers 44.2 mA/cm² above the band gap of 1.10 eV, of which a film 500 nm thick on a mirror, with no reflection at its front, absorbs 17.8 by direct transitions. With only the radiative loss of a perfect absorber with that gap, a film's efficiency would be 12.8%.", "If p, d or f levels of Pa form a band edge, spin–orbit coupling mixes them, which can brighten a weak or forbidden transition, though not one that parity forbids, and can shrink the spread between polarisations. r²SCAN misplaces the f levels of La and Pa, so the transitions from or to them are unreliable.", "Spin–orbit coupling, which is left out, narrows the least direct gap by 0.20 eV, and may move the onsets by as much. The absorption at 589 nm could then be much stronger.", "The remaining notes are on the crystal's structure and ground state.", "At its size, the gap in r²SCAN is typically 20 to 40% too narrow, by our tests, and can be under half the real one."]}, "run_times": {"this_property": ["HSE06 single point, 2 runs (8 atoms, 128 k-points): 34 to 95 s each on 16 vCPUs.", "r²SCAN single point with independent-particle optics (8 atoms, 245 k-points, 97 bands, k·p interpolation between the k-points): 2.6 min on 4 vCPUs (Intel Xeon).", "r²SCAN single point with independent-particle optics (8 atoms, 245 k-points, 1 k-point for the optics, 48 empty bands): 38 s on 4 vCPUs (Intel Xeon).", "Together these used 47 vCPU-minutes."]}}